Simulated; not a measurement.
{"material": "amorphous SiO₂/largely crystalline HfO₂ with an oxide layer of 50% Dy and 50% W", "family": "dipole layers between amorphous silica and largely crystalline hafnia", "design": {"dopant": "Dy", "codopant": "W", "share": 50}, "added_cations_1e14_per_cm2": {"Dy": 3.63, "W": 3.63}, "method": "Learned potentials made this structure. NEP89 quenched the two films, and PET-MAD relaxed them, and then, with every mass set to 25 u, melted the middle of the stack at 5000 K, held it at 3200 K for 4.5 ps, cooled it to 1400 K in 9 ps and then to 100 K, and relaxed it. r²SCAN in our DFT code at 500 eV (PAW, Γ point, dipole correction) then relaxed it for up to 12 steps, towards 0.12 eV/Å. Atoms tagged 0 stayed where the potentials put them, and those tagged 2 moved as one body. The undoped stacks' and crystalline oxides' values were calculated beforehand in our DFT code, with the same PAW files. A threshold shift is the vacuum step of a blank, which is the same stack with a layer of HfO₂, less this stack's. The learned potential is poor for open 4f shells, so it melted Y in place of Dy, and only the DFT relaxation tells the two apart. There Dy is trivalent, with its 4f electrons held in the core, so their levels are left out of the gap.", "check_against_measurements": "This method missed its check: for six elements, differences between mean shifts were 0.32 V off, where 0.25 was allowed and predicting no change gives 0.44. That supports a large change's direction, and not its size. The other quantities are unchecked. Measured with Dy alone, in other stacks: about −0.25 V from a 1 nm cap, of which an unknown share reached the interface (Van Elshocht et al., Journal of Vacuum Science and Technology B 27, 209, 2009). No measured shift was compared for W.", "limits": "There is no silicon channel, gate metal or fixed charge, and the layer was put at the interface by hand. The potentials have no explicit long-range electrostatics. PET-MAD's energies favour large dipoles more than r²SCAN's do, so it probably exaggerates differences between layers. The slab's free faces can set its gap. The melt's height is fixed by an assumed volume for each oxide, which the added thickness mostly repeats.", "note": "This is one small glass. Its step scatters from glass to glass by 0.6 to 1.2 V, depending on the layer, so only the mean of many is a prediction. A state's shares are as our DFT code divides it among the atoms, and another division would give other shares.", "caution": "Some of these results are doubtful; see the notes after them.", "zero_of_the_shifts": "The blank only adds HfO₂ to HfO₂, which should shift nothing, yet its vacuum step lies 0.26 ± 0.05 V from that of the stack with no layer, for an unknown cause. So the zero of these shifts is unsure by about that much, and those from the blank were mostly more negative than the measured ones.", "threshold_shift_of_all_cells_V": {"mean": -0.297, "standard_error": 0.073, "cells": 128, "mean_from_the_stack_with_no_layer": -0.032}, "r2SCAN": {"vacuum_step_hafnia_less_silica_eV": -1.421, "slab_gap_eV": 2.087, "highest_filled_state_shares": {"O": 0.95, "Si": 0.02, "Hf": 0.0, "Dy": 0.03, "W": 0.0}, "lowest_empty_state_shares": {"O": 0.39, "Si": 0.0, "Hf": 0.06, "Dy": 0.01, "W": 0.54}, "threshold_shift_V": 0.648, "largest_force_left_eV_per_angstrom": 0.089, "dopants": {"Dy": {"effective_coordination_number": 4.28, "oxygen_bond_angstrom": 2.199, "share_of_its_oxygens_on_Si": 0.56, "share_of_its_oxygens_on_Hf": 0.22}, "W": {"effective_coordination_number": 4.15, "oxygen_bond_angstrom": 1.814, "share_of_its_oxygens_on_Si": 0.17, "share_of_its_oxygens_on_Hf": 0.56}}, "Si_O_Si_bridges": 39, "oxygens_on_one_Si": 18, "O_O_bonds": 0}, "structure_from_the_learned_potentials": {"cell_angstrom": [10.5, 10.5, 30.0], "elements": "O O O O O O Si O O O O Si O Si O O O O O O Si Si O O O Si O O Si Si O O Si O O O Si Si O O O Si O Si O Si O O O O O Si Si Si O O Si Si O Si O Si O Si O O O Si O O O Si O O O Hf O O O Hf Hf Hf O O O Hf Hf O O O O O O O O O O O Hf O O Hf O Hf O Hf O O Hf Hf O O Hf O O Hf Hf Hf O O O O O Hf Hf Hf O O O O O O Hf O O O Hf Hf O O Hf Hf O O O O O Dy O Dy O O Dy W O W O O O Dy O W O O O O O W O O", "tags": "10001101011011010100010001101011110100110100101110011000110110110010001012112222121121221212222111111221211221212112211222212111121221121112221211111111111111111111111111", "positions_angstrom": [[0.058, 7.224, 10.71], [0.661, 9.747, 8.211], [6.392, 0.08, 5.946], [7.056, 6.276, 7.836], [8.55, 8.815, 10.403], [6.67, 4.39, 9.825], [3.548, 4.322, 8.457], [1.134, 0.811, 13.145], [1.014, 5.761, 5.588], [3.04, 8.215, 13.708], [5.409, 2.981, 16.416], [2.032, 4.522, 5.887], [3.981, 6.212, 12.322], [7.036, 9.255, 9.97], [0.21, 8.219, 6.093], [8.663, 2.057, 9.481], [8.786, 9.761, 6.935], [3.656, 5.305, 9.786], [6.623, 9.384, 8.36], [3.448, 2.837, 9.105], [7.683, 5.137, 8.766], [9.918, 3.539, 19.093], [4.848, 4.446, 7.488], [6.923, 8.059, 6.01], [3.56, 4.6, 5.235], [10.3, 6.106, 9.573], [7.325, 2.579, 11.71], [0.083, 6.417, 7.999], [1.778, 9.722, 9.367], [8.781, 2.547, 7.96], [7.993, 2.338, 15.878], [2.258, 4.293, 11.86], [3.493, 6.661, 13.904], [4.687, 6.426, 14.993], [0.452, 0.403, 5.832], [4.024, 10.266, 12.302], [10.4, 6.648, 6.389], [6.131, 1.59, 6.513], [0.627, 4.749, 9.904], [8.364, 7.239, 12.494], [1.228, 3.154, 5.438], [0.791, 3.863, 11.256], [7.602, 1.926, 7.072], [0.953, 1.858, 6.399], [2.484, 8.324, 9.658], [5.069, 4.354, 5.881], [8.717, 5.842, 9.76], [5.884, 8.366, 10.634], [9.349, 1.021, 11.796], [2.431, 1.623, 7.008], [10.278, 2.245, 7.453], [0.524, 0.938, 11.678], [8.101, 1.407, 10.839], [3.51, 1.493, 8.2], [5.62, 2.829, 5.561], [5.017, 1.381, 7.666], [6.879, 2.812, 17.009], [6.477, 3.965, 11.39], [8.871, 6.285, 5.903], [3.664, 4.828, 11.36], [1.037, 10.269, 10.689], [7.275, 6.494, 6.244], [4.872, 3.793, 11.588], [9.434, 8.057, 11.614], [2.263, 4.556, 7.499], [8.531, 4.134, 7.828], [6.982, 0.306, 10.537], [10.399, 9.663, 6.765], [6.222, 5.468, 5.489], [3.064, 0.186, 9.01], [10.306, 8.869, 12.705], [7.186, 9.444, 6.825], [1.117, 8.772, 19.284], [3.987, 10.172, 24.753], [6.887, 6.807, 16.418], [10.336, 0.161, 19.516], [9.223, 2.525, 22.751], [7.483, 7.732, 24.707], [7.489, 10.174, 24.756], [5.734, 3.773, 24.335], [2.272, 2.089, 20.558], [7.486, 1.114, 23.23], [9.905, 4.322, 17.664], [6.251, 2.938, 20.054], [3.985, 2.479, 24.702], [9.219, 7.456, 20.537], [3.989, 6.359, 23.23], [9.236, 10.495, 22.942], [9.58, 1.975, 18.98], [3.984, 4.922, 24.761], [8.828, 4.349, 20.034], [2.229, 2.519, 22.75], [0.49, 4.919, 24.765], [9.231, 7.773, 22.75], [5.738, 10.496, 22.938], [3.562, 3.245, 19.486], [6.997, 4.821, 12.642], [5.683, 8.704, 13.943], [2.813, 9.708, 18.119], [3.711, 8.798, 19.734], [4.225, 0.73, 17.822], [5.739, 9.024, 24.328], [5.732, 2.522, 22.747], [3.909, 1.812, 15.947], [7.484, 4.924, 24.765], [5.418, 1.155, 19.504], [3.103, 10.451, 15.281], [0.48, 2.477, 24.706], [9.233, 3.774, 24.34], [6.942, 4.68, 19.763], [5.738, 5.243, 22.946], [3.968, 1.101, 20.994], [7.486, 6.362, 23.235], [4.043, 6.666, 21.109], [0.99, 3.656, 19.644], [2.24, 9.021, 24.328], [0.49, 6.356, 23.233], [5.542, 8.01, 20.54], [9.411, 6.918, 18.594], [2.245, 7.768, 22.743], [7.479, 2.48, 24.708], [3.993, 7.73, 24.701], [9.238, 5.247, 22.953], [2.263, 7.544, 20.596], [3.986, 1.11, 23.228], [0.726, 7.272, 17.588], [0.472, 6.694, 21.132], [1.652, 5.479, 16.683], [9.148, 9.352, 20.426], [0.495, 7.727, 24.7], [1.58, 8.857, 16.744], [2.238, 5.241, 22.943], [9.237, 9.025, 24.333], [7.195, 4.27, 17.77], [7.334, 6.608, 20.954], [0.488, 10.168, 24.759], [8.724, 5.706, 16.769], [2.497, 4.45, 18.388], [6.113, 9.877, 20.082], [2.234, 10.493, 22.939], [0.485, 1.109, 23.232], [2.236, 3.772, 24.336], [10.1, 4.097, 12.285], [5.739, 7.771, 22.743], [3.092, 3.095, 14.531], [4.246, 5.267, 17.446], [10.005, 6.999, 16.059], [3.892, 8.295, 11.166], [2.231, 5.688, 14.207], [7.012, 6.657, 13.88], [1.814, 0.771, 18.945], [9.668, 0.295, 15.262], [0.869, 9.587, 14.344], [8.392, 0.423, 16.495], [2.091, 6.353, 18.981], [5.177, 6.734, 17.061], [5.26, 0.977, 14.522], [9.288, 10.1, 17.814], [4.279, 8.239, 17.152], [8.679, 3.462, 13.649], [0.933, 2.301, 10.882], [1.846, 4.197, 15.28], [0.282, 3.614, 14.868], [5.843, 6.741, 18.868], [6.975, 1.449, 17.92], [8.227, 5.082, 14.984], [0.572, 1.103, 21.149], [4.444, 9.966, 13.976], [7.219, 9.794, 15.993], [2.383, 3.068, 16.843]]}, "structure_after_r2SCAN": {"cell_angstrom": [10.5, 10.5, 30.0], "elements": "O O O O O O Si O O O O Si O Si O O O O O O Si Si O O O Si O O Si Si O O Si O O O Si Si O O O Si O Si O Si O O O O O Si Si Si O O Si Si O Si O Si O Si O O O Si O O O Si O O O Hf O O O Hf Hf Hf O O O Hf Hf O O O O O O O O O O O Hf O O Hf O Hf O Hf O O Hf Hf O O Hf O O Hf Hf Hf O O O O O Hf Hf Hf O O O O O O Hf O O O Hf Hf O O Hf Hf O O O O O Dy O Dy O O Dy W O W O O O Dy O W O O O O O W O O", "tags": "10001101011011010100010001101011110100110100101110011000110110110010001012112222121121221212222111111221211221212112211222212111121221121112221211111111111111111111111111", "positions_angstrom": [[0.111, 7.15, 10.691], [0.661, 9.747, 8.211], [6.392, 0.08, 5.946], [7.056, 6.276, 7.836], [8.616, 8.756, 10.276], [6.637, 4.349, 9.754], [3.548, 4.322, 8.457], [1.166, 0.806, 13.075], [1.014, 5.761, 5.588], [3.012, 8.195, 13.517], [5.384, 3.014, 16.091], [2.032, 4.522, 5.887], [3.991, 6.134, 12.24], [7.077, 9.184, 9.937], [0.21, 8.219, 6.093], [8.647, 2.01, 9.462], [8.786, 9.761, 6.935], [3.664, 5.322, 9.763], [6.623, 9.384, 8.36], [3.448, 2.837, 9.105], [7.683, 5.137, 8.766], [9.899, 3.5, 18.741], [4.848, 4.446, 7.488], [6.923, 8.059, 6.01], [3.56, 4.6, 5.235], [10.307, 6.053, 9.547], [7.281, 2.513, 11.646], [0.083, 6.417, 7.999], [1.801, 9.695, 9.331], [8.781, 2.547, 7.96], [7.962, 2.378, 15.623], [2.229, 4.23, 11.765], [3.417, 6.644, 13.75], [4.593, 6.386, 14.844], [0.452, 0.403, 5.832], [3.982, 10.17, 12.041], [10.4, 6.648, 6.389], [6.131, 1.59, 6.513], [0.63, 4.681, 9.792], [8.379, 7.221, 12.382], [1.228, 3.154, 5.438], [0.779, 3.786, 11.132], [7.602, 1.926, 7.072], [0.953, 1.858, 6.399], [2.506, 8.279, 9.533], [5.069, 4.354, 5.881], [8.722, 5.805, 9.776], [5.962, 8.24, 10.588], [9.363, 1.002, 11.765], [2.431, 1.623, 7.008], [10.278, 2.245, 7.453], [0.536, 0.891, 11.612], [8.102, 1.344, 10.812], [3.51, 1.493, 8.2], [5.62, 2.829, 5.561], [5.017, 1.381, 7.666], [6.839, 2.86, 16.728], [6.423, 3.882, 11.293], [8.871, 6.285, 5.903], [3.645, 4.754, 11.302], [1.059, 10.191, 10.672], [7.275, 6.494, 6.244], [4.825, 3.687, 11.51], [9.466, 8.022, 11.519], [2.263, 4.556, 7.499], [8.531, 4.134, 7.828], [7.011, 0.203, 10.575], [10.399, 9.663, 6.765], [6.222, 5.468, 5.489], [3.064, 0.186, 9.01], [10.281, 8.877, 12.606], [7.186, 9.444, 6.825], [1.072, 8.753, 18.968], [3.906, 10.137, 24.435], [6.862, 6.845, 16.136], [10.29, 0.106, 19.186], [9.143, 2.491, 22.434], [7.403, 7.697, 24.39], [7.409, 10.14, 24.438], [5.654, 3.738, 24.018], [2.181, 2.033, 20.244], [7.405, 1.08, 22.913], [9.87, 4.311, 17.336], [6.204, 2.99, 19.786], [3.904, 2.444, 24.385], [9.162, 7.429, 20.248], [3.909, 6.325, 22.912], [9.156, 10.461, 22.624], [9.564, 1.935, 18.571], [3.903, 4.888, 24.443], [8.821, 4.296, 19.708], [2.149, 2.484, 22.433], [0.409, 4.884, 24.448], [9.151, 7.738, 22.432], [5.658, 10.462, 22.621], [3.552, 3.099, 19.143], [6.941, 4.78, 12.502], [5.63, 8.674, 13.734], [2.806, 9.708, 17.794], [3.648, 8.803, 19.431], [4.186, 0.751, 17.524], [5.658, 8.99, 24.01], [5.652, 2.488, 22.43], [3.895, 1.822, 15.657], [7.404, 4.889, 24.447], [5.313, 1.238, 19.229], [3.103, 10.434, 15.083], [0.399, 2.442, 24.388], [9.153, 3.739, 24.022], [6.946, 4.699, 19.488], [5.657, 5.209, 22.628], [3.869, 1.054, 20.711], [7.406, 6.328, 22.918], [3.983, 6.674, 20.792], [0.966, 3.612, 19.313], [2.16, 8.986, 24.011], [0.41, 6.322, 22.915], [5.473, 8.055, 20.239], [9.379, 6.897, 18.306], [2.165, 7.734, 22.426], [7.398, 2.446, 24.391], [3.913, 7.695, 24.383], [9.157, 5.212, 22.636], [2.203, 7.543, 20.292], [3.906, 1.076, 22.91], [0.709, 7.234, 17.32], [0.411, 6.677, 20.826], [1.673, 5.445, 16.45], [9.117, 9.321, 20.141], [0.414, 7.693, 24.382], [1.536, 8.83, 16.46], [2.157, 5.206, 22.625], [9.157, 8.991, 24.016], [7.148, 4.31, 17.489], [7.284, 6.578, 20.667], [0.407, 10.133, 24.441], [8.696, 5.733, 16.501], [2.529, 4.42, 18.123], [6.012, 9.94, 19.782], [2.154, 10.458, 22.622], [0.405, 1.074, 22.915], [2.155, 3.738, 24.018], [10.065, 4.035, 12.12], [5.658, 7.737, 22.426], [3.062, 3.119, 14.254], [4.281, 5.279, 17.304], [10.023, 6.971, 15.777], [3.928, 8.162, 11.016], [2.122, 5.71, 13.997], [6.945, 6.625, 13.654], [1.754, 0.73, 18.632], [9.6, 0.321, 15.057], [0.823, 9.58, 14.251], [8.312, 0.456, 16.274], [2.04, 6.304, 18.733], [5.162, 6.753, 16.802], [5.199, 0.989, 14.198], [9.148, 10.016, 17.558], [4.247, 8.252, 16.863], [8.631, 3.424, 13.485], [0.935, 2.227, 10.768], [1.793, 4.171, 15.027], [0.227, 3.562, 14.657], [5.862, 6.847, 18.587], [6.905, 1.507, 17.649], [8.191, 5.096, 14.742], [0.475, 1.068, 20.824], [4.4, 9.942, 13.729], [7.104, 9.896, 15.718], [2.367, 3.053, 16.568]]}, "notes_on_the_results": {"known_limit": "Where our DFT code holds a lanthanide's 4f shell in the core, it uses pslibrary's PAW files with an added f projector. That projector was set by agreement with VASP, so a repeat in VASP isn't wholly independent. "}, "run_times": ["melt and quench of 2 cells with the learned potential PET-MAD, 64 runs (170 atoms): 2,054 to 5,430 s each on 4 vCPUs (AMD EPYC, Intel Xeon).", "r²SCAN relaxation in our DFT code, 128 runs (170 atoms): 115 to 960 s each on 16 vCPUs (AMD EPYC, Intel Xeon).", "HSE06 single point in our DFT code, 4 runs (170 atoms): 704 to 1,156 s each on 16 vCPUs (AMD EPYC, Intel Xeon)."]}